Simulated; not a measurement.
{"formula": "Tl2Cr2AsS6", "space_group": "C2/m", "property": "Bader charges", "method": {"name": "r²SCAN, with Bader's analysis of the density", "program": "our DFT code", "known_error": "In our tests on over 100 crystals, our DFT code's and VASP's mean charges of an element differed by 0.01 e in the median, and by about 0.3 e at most, in perchlorates, where our DFT code's match a calculation with all the electrons."}, "notes": ["A Bader charge is not an oxidation state: in a salt it's usually smaller, and in an alloy it also counts how the atoms share the space.", "Our own script averages the atoms' charges, and gives any maximum of the density on a bond between two like atoms of a non-metal or metalloid to those atoms.", "The values leave out spin–orbit coupling.", "The remaining notes are on the crystal's structure and ground state.", "r²SCAN can choose the wrong magnetic order, or give one to a crystal that really has none."], "caution": "The crystal's structure or ground state is in some doubt; see the notes after the results.", "structure": {"cell": {"a": 6.168, "b": 10.675, "c": 7.711, "beta": 105.09}, "sites": [["Tl", "4g", 0, 0.165, 0], ["Cr", "4h", 0, 0.3324, 0.5], ["As", "2c", 0, 0, 0.5], ["S", "4i", 0.2861, 0, 0.3258], ["S", "8j", 0.2279, 0.1696, 0.6745]], "relaxed_in": "r²SCAN", "starting_structure": "a calculated one from the Alexandria database"}, "values": {"mean_charges_e": {"Tl": 0.64, "Cr": 1.41, "As": 1.02, "S": -0.86}, "mean_basin_volumes_Å3": {"Tl": 29.6, "Cr": 9.7, "As": 13.7, "S": 24.7}}, "ground_state": {"method": "r²SCAN", "program": "our DFT code", "energy_above_hull_meV_per_atom": 22, "magnetic_order": "antiferromagnetic", "kind_of_order_is_decided_in_this_method": false}, "notes_on_the_results": {"notes": ["The remaining notes are on the crystal's structure and ground state.", "The magnetic order is undecided, since the lowest states are too close to rank with confidence.", "The gap depends on the order: in r²SCAN and on the same k-points, another state, with a net moment of 5.0 μB per formula unit, has a gap that is 0.21 eV narrower.", "Without a U, the gap in r²SCAN of a compound with moments on an open d shell can be several times too narrow."]}, "run_times": {"this_property": ["Our DFT code, r²SCAN single point with Bader charges (22 atoms, 96 k-points, spin-polarised): 74 s on 16 vCPUs (Intel Xeon)."]}}